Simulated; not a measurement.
{"series": "added HX (14.5 per nm², or 9/2 for each (1×1) cell of the unreconstructed face), on bare Cu₂O(111)", "what_changes": "the halogen X", "about": "These values are gathered from the members' own records, and the series may have further members that aren't given here. A pair of members is compared in the methods that have both. The methods disagree on it if two put it in opposite orders, each by more than any stated margin, and it's otherwise too close to tell if one is within that margin. Signs are counted likewise. A percentage is null where the mean size is within the margin. Agreement between methods doesn't show that they're right.", "quantities": [{"quantity": "the mean energy of HX(g) → HX(surface, split or whole), in eV", "methods_and_checks": ["r²SCAN+rVV10, on the lowest structures that a search on learned potentials and DFT's relaxations found. A mean or a change counts from the starting surface. RPBE, rev-vdW-DF2 and HSE06 are single points on the r²SCAN+rVV10 structures and lattice, and of those only rev-vdW-DF2 has dispersion. The cell keeps the untreated lattice, so a modified layer can be strained. Energies have no zero-point, thermal or spin–orbit terms, and none is a barrier. These values haven't been checked against measurements."], "members": [{"member": "F", "note": "Back bonds broken in the cell: 11. Added atoms that lie beneath a neighbour, other than H on N, O or a halogen: 0. Atoms other than H, N, O, S and halogens that lie over 1.2 Å from the starting places that they best match: 2 Cu (up to 1.5 Å). Still whole: 8 of the 18 HF. New bonds among the surface's own atoms: 16 Cu–Cu. Formed, and still on the surface: 2 H₃O⁺. Its own record lists a doubt.", "r²SCAN+rVV10": -0.82, "RPBE": -0.32, "rev-vdW-DF2": -0.65, "HSE06": -0.49}, {"member": "Cl", "note": "Back bonds broken in the cell: 51. Added atoms that lie beneath a neighbour, other than H on N, O or a halogen: 8. Atoms other than H, N, O, S and halogens that lie over 1.2 Å from the starting places that they best match: 14 Cu (up to 4.2 Å; 8 lifted by over 1.5 Å, and at most 4.0). With so many moved, another matching of the atoms could give far fewer broken and new bonds. Still whole: 0 of the 18 HCl. New bonds among the surface's own atoms: 9 Cu–Cu and 1 Cu–O. Formed, and still on the surface: 6 H₂O (2 bonded to an atom of the surface) and 2 H₃O⁺.", "r²SCAN+rVV10": -1.27, "RPBE": -0.77, "rev-vdW-DF2": -1.14, "HSE06": -1.19}], "agreement": {"margin": 0.03, "all methods": {"on_each_member's_sign": {"agree": 2, "disagree": 0}, "on_each_pair's_order": {"agree": 1, "disagree": 0}}, "RPBE against r²SCAN+rVV10": {"on_each_member's_sign": {"agree": 2, "disagree": 0}, "on_each_pair's_order": {"agree": 1, "disagree": 0}, "mean_difference": 0.5, "mean_absolute_difference_as_percent_of_the_mean_size": 47.8, "mean_absolute_difference_in_changes_between_members_as_percent_of_their_mean_size": 0.0}, "rev-vdW-DF2 against r²SCAN+rVV10": {"on_each_member's_sign": {"agree": 2, "disagree": 0}, "on_each_pair's_order": {"agree": 1, "disagree": 0}, "mean_difference": 0.15, "mean_absolute_difference_as_percent_of_the_mean_size": 14.4, "mean_absolute_difference_in_changes_between_members_as_percent_of_their_mean_size": 8.9}, "HSE06 against r²SCAN+rVV10": {"on_each_member's_sign": {"agree": 2, "disagree": 0}, "on_each_pair's_order": {"agree": 1, "disagree": 0}, "mean_difference": 0.205, "mean_absolute_difference_as_percent_of_the_mean_size": 19.6, "mean_absolute_difference_in_changes_between_members_as_percent_of_their_mean_size": 55.6}}}, {"quantity": "the rise of the vacuum level over the slab's inside, in eV", "methods_and_checks": ["r²SCAN+rVV10, on the lowest structures that a search on learned potentials and DFT's relaxations found. A mean or a change counts from the starting surface. RPBE, rev-vdW-DF2 and HSE06 are single points on the r²SCAN+rVV10 structures and lattice, and of those only rev-vdW-DF2 has dispersion. The cell keeps the untreated lattice, so a modified layer can be strained. Energies have no zero-point, thermal or spin–orbit terms, and none is a barrier. These values haven't been checked against measurements. A rebuilt layer's shift of levels depends on the structure that its search ended in, which all the methods share. In 76 such layers a second search moved it by a mean 22% (0.24 eV) in r²SCAN+rVV10, and by up to 2 eV, with a change of sign. It moved 78 plain overlayers' shifts by a mean 4%, and seven of those by 0.05 to 0.5 eV."], "members": [{"member": "F", "note": "Its own record lists a doubt.", "r²SCAN+rVV10": 0.98, "RPBE": 1.03, "rev-vdW-DF2": 1.0, "HSE06": 1.31}, {"member": "Cl", "r²SCAN+rVV10": 0.49, "RPBE": 0.52, "rev-vdW-DF2": 0.45, "HSE06": 0.74}], "agreement": {"margin": 0.03, "all methods": {"on_each_member's_sign": {"agree": 2, "disagree": 0}, "on_each_pair's_order": {"agree": 1, "disagree": 0}}, "RPBE against r²SCAN+rVV10": {"on_each_member's_sign": {"agree": 2, "disagree": 0}, "on_each_pair's_order": {"agree": 1, "disagree": 0}, "mean_difference": 0.04, "mean_absolute_difference_as_percent_of_the_mean_size": 5.4, "mean_absolute_difference_in_changes_between_members_as_percent_of_their_mean_size": 4.1}, "rev-vdW-DF2 against r²SCAN+rVV10": {"on_each_member's_sign": {"agree": 2, "disagree": 0}, "on_each_pair's_order": {"agree": 1, "disagree": 0}, "mean_difference": -0.01, "mean_absolute_difference_as_percent_of_the_mean_size": 4.1, "mean_absolute_difference_in_changes_between_members_as_percent_of_their_mean_size": 12.2}, "HSE06 against r²SCAN+rVV10": {"on_each_member's_sign": {"agree": 2, "disagree": 0}, "on_each_pair's_order": {"agree": 1, "disagree": 0}, "mean_difference": 0.29, "mean_absolute_difference_as_percent_of_the_mean_size": 39.5, "mean_absolute_difference_in_changes_between_members_as_percent_of_their_mean_size": 16.3}}}, {"quantity": "the energy to take off CuX(g), in eV", "methods_and_checks": ["r²SCAN+rVV10. Each value is one local removal from the lowest structure that a search found, with ligands from within 5 Å. What stays behind was only relaxed, so a value is an upper bound, and can jump by several eV between members with the atom that was within reach and how well its hole heals. All the methods share those structures, so their agreement doesn't make such a jump a trend in etching. None has been checked against a measurement. RPBE, rev-vdW-DF2 and HSE06 are single points on the r²SCAN+rVV10 structures and lattice, and of those only rev-vdW-DF2 has dispersion. The cell keeps the untreated lattice, so a modified layer can be strained. Energies have no zero-point, thermal or spin–orbit terms, and none is a barrier."], "members": [{"member": "F", "note": "Bonds cut: 4 Cu–Cu, 1 Cu–O, 3 Cu–F and 1 F–H. It had 1 of its 1 ligand, but by the net change it left 1 of those behind, and took 1 from other atoms. Its own record lists a doubt.", "r²SCAN+rVV10": 3.68, "RPBE": 1.79, "rev-vdW-DF2": 2.82, "HSE06": 2.27}, {"member": "Cl", "note": "Bonds cut: 4 Cu–Cl. It had 1 of its 1 ligand already.", "r²SCAN+rVV10": 2.72, "RPBE": 0.77, "rev-vdW-DF2": 2.1, "HSE06": 1.23}], "agreement": {"margin": 0.03, "all methods": {"on_each_member's_sign": {"agree": 2, "disagree": 0}, "on_each_pair's_order": {"agree": 1, "disagree": 0}}, "RPBE against r²SCAN+rVV10": {"on_each_member's_sign": {"agree": 2, "disagree": 0}, "on_each_pair's_order": {"agree": 1, "disagree": 0}, "mean_difference": -1.92, "mean_absolute_difference_as_percent_of_the_mean_size": 60.0, "mean_absolute_difference_in_changes_between_members_as_percent_of_their_mean_size": 6.3}, "rev-vdW-DF2 against r²SCAN+rVV10": {"on_each_member's_sign": {"agree": 2, "disagree": 0}, "on_each_pair's_order": {"agree": 1, "disagree": 0}, "mean_difference": -0.74, "mean_absolute_difference_as_percent_of_the_mean_size": 23.1, "mean_absolute_difference_in_changes_between_members_as_percent_of_their_mean_size": 25.0}, "HSE06 against r²SCAN+rVV10": {"on_each_member's_sign": {"agree": 2, "disagree": 0}, "on_each_pair's_order": {"agree": 1, "disagree": 0}, "mean_difference": -1.45, "mean_absolute_difference_as_percent_of_the_mean_size": 45.3, "mean_absolute_difference_in_changes_between_members_as_percent_of_their_mean_size": 8.3}}}, {"quantity": "the energy to take off H₂O(g), in eV", "methods_and_checks": ["r²SCAN+rVV10. Each value is one local removal from the lowest structure that a search found, with ligands from within 5 Å. What stays behind was only relaxed, so a value is an upper bound, and can jump by several eV between members with the atom that was within reach and how well its hole heals. All the methods share those structures, so their agreement doesn't make such a jump a trend in etching. None has been checked against a measurement. RPBE, rev-vdW-DF2 and HSE06 are single points on the r²SCAN+rVV10 structures and lattice, and of those only rev-vdW-DF2 has dispersion. The cell keeps the untreated lattice, so a modified layer can be strained. Energies have no zero-point, thermal or spin–orbit terms, and none is a barrier."], "members": [{"member": "F", "note": "Bonds cut: 3 Cu–O and 1 F–H. It had 1 of its 2 ligands, and took 1 from other atoms. Its own record lists a doubt.", "r²SCAN+rVV10": 0.98, "RPBE": 0.59, "rev-vdW-DF2": 1.03, "HSE06": 0.62}, {"member": "Cl", "note": "Bonds cut: none. It had 2 of its 2 ligands already.", "r²SCAN+rVV10": 0.83, "RPBE": 0.59, "rev-vdW-DF2": 0.8, "HSE06": 0.74}], "agreement": {"margin": 0.03, "all methods": {"on_each_member's_sign": {"agree": 2, "disagree": 0}, "on_each_pair's_order": {"agree": 0, "disagree": 1}}, "RPBE against r²SCAN+rVV10": {"on_each_member's_sign": {"agree": 2, "disagree": 0}, "on_each_pair's_order": {"agree": 0, "disagree": 0, "too_close_to_tell": 1}, "mean_difference": -0.315, "mean_absolute_difference_as_percent_of_the_mean_size": 34.8, "mean_absolute_difference_in_changes_between_members_as_percent_of_their_mean_size": 100.0}, "rev-vdW-DF2 against r²SCAN+rVV10": {"on_each_member's_sign": {"agree": 2, "disagree": 0}, "on_each_pair's_order": {"agree": 1, "disagree": 0}, "mean_difference": 0.01, "mean_absolute_difference_as_percent_of_the_mean_size": 4.4, "mean_absolute_difference_in_changes_between_members_as_percent_of_their_mean_size": 53.3}, "HSE06 against r²SCAN+rVV10": {"on_each_member's_sign": {"agree": 2, "disagree": 0}, "on_each_pair's_order": {"agree": 0, "disagree": 1}, "mean_difference": -0.225, "mean_absolute_difference_as_percent_of_the_mean_size": 24.9, "mean_absolute_difference_in_changes_between_members_as_percent_of_their_mean_size": 180.0}}}]}